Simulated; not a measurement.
{"what": "The least recoil energy that knocks Ti off a surface, as in sputtering and in the ion step of plasma atomic layer etching", "surface": "bare TiN(100), then modified (N replaced by 2 O: 8 in the cell, or 11.2 per nm²)", "kick": "It's given to the Ti atom, along the outward normal.", "series": "Other records change the material, its ending, the modifier, its coverage, the kicked atoms or the angle.", "method": "Born–Oppenheimer molecular dynamics in plane-wave PAW DFT, with r²SCAN in VASP, a cutoff of 400 eV and no dipole correction. It has a shifted 2×2 mesh, Gaussian smearing of 0.2 eV, whose free energy it follows, and the PAW files N, O and Ti_pv.", "search": "The kicked atoms are given one common velocity, and the rest start still, at 0 K. Velocity Verlet moves them on VASP's forces, with no thermostat and a time step that keeps each move under about 0.1 Å. As bonds stretch, the electrons are solved again from spin-polarised starts, and a lower state is taken. A trial near the threshold then goes back to about where that state became the lower. The energy that it still gains is added to the outward motion of the kicked atoms and their ligands. A trial ends once the leading atom has turned back, or has come clear, with whatever it carries, by 2.5 Å more than the covalent radii's sum and at least 4 Å, or by 0.8 Å less once it's over the whole slab and pulled by under 0.2 eV/Å. One that does neither in 1.6 ps or 700 steps, or that nears the slab's next image, counts as not leaving. One that is clear counts as leaving if it has energy to spare. That is its kinetic energy along the normal, less the binding that remains and the numerical drift of the total energy, of which a hot molecule, or one with atoms that weren't kicked, is charged only its rise's share. The binding comes from the slab and the fragment calculated apart, each neutral and as it stands. Kicks are tried until one that takes it off and one that doesn't lie within 6%. That assumes that a stronger kick never does less, which can fail where the atom runs into others or can take them with it. Where that seemed likely, a weaker kick was tried too.", "limits": "This is one site and one direction, and counts only the first flight. What leaves is taken to be neutral, and the electrons stay in their lowest state that was found. Their total spin is free to change, which a real flight may be too quick for, and would then cost more. There are no vibrations, which would spread the threshold, and no spin–orbit coupling, which would lower it for a heavy open-shell atom. It isn't the ion energy at which sputtering begins, since an ion passes on only part of its energy, and that has to be turned outwards.", "check_against_measurements": "Three thresholds in r²SCAN were checked against electron-beam damage. A threshold's largest part is the energy to free an atom, which was checked by 24 elements' cohesive energies, without zero-point or spin–orbit terms. In r²SCAN those are a mean of 0.36 eV (6%) off, and the differences between elements 0.51 eV (25%), of which 94% have the right sign. The three thresholds meet the marks that were set beforehand, and those differences miss theirs, of 20%. Neither check has a surface of this sort, so it's unchecked.", "slab": "Ti₃₂N₂₄O₁₆, over 71 Å². The slab was cut from the bulk crystal, with 4 atomic layers. The lowest 2 are held at the bulk's places. The modified layer is the lowest, in r²SCAN+rVV10 in our DFT code, of those that learned potentials proposed after 25,589 trial structures. A plasma leaves a layer that is less ordered, and often thicker. Its lattice is r²SCAN+rVV10's, from our DFT code. Its free atoms were relaxed in r²SCAN in VASP, to a largest force of 0.03 eV/Å.", "threshold_in_r²SCAN": {"eV": 11.3, "between_eV": [11.0, 11.6], "found": "as the middle of those two kicks, to within 2.7%", "the_Ti_leaves_just_above_it_as": "Ti", "ratio_to_the_frozen_removal_energy": 0.87}, "the_kicked_atoms": {"about": "In r²SCAN, before the kick. Bonds are judged by distance, up to 1.25 times the covalent radii's sum, but none is counted between a compound's cations, and only one for an H on a non-metal. Bader's charges scatter by about 0.1 e between like atoms.", "kicked_mass_Da": 47.9, "depth_of_the_Ti_under_the_highest_atom_Å": 0.44, "bonds_to_the_rest_Å": {"Ti–O": [1.82, 1.84, 1.89, 2.0, 2.67]}, "Bader_charges_e": {"the_kicked_Ti": 2.09, "mean_of_the_atoms_that_hold_it": {"O": -1.18}}}, "frozen_removal_energy": {"about": "The energy to take the kicked atoms far away with every atom frozen, theirs and the slab's, as single points on the r²SCAN structure. The slab and the free atoms are each neutral, and each the lowest that a few starting spins led to. The other methods start from r²SCAN's electronic states, and only rVV10 has long-range dispersion. Nothing relaxes, so it's more than a desorption energy.", "eV": {"r²SCAN": 13.02, "r²SCAN+rVV10": 13.28, "PBEsol": 13.95, "RPBE": 11.98}, "the_methods": "agree that it costs energy", "spread_eV": 1.98, "spread_%_of_r²SCAN's": 15.2, "moments_in_r²SCAN_μB": {"free Ti": 4, "the slab that is left": 0.0}, "note": "That is r²SCAN's lowest state of the free atom, but the real one's has 2 unpaired electrons, by ASE's table."}, "trials_in_r²SCAN": [{"kick_eV": 11.0, "outcome": "the Ti turned back", "after_fs": 182, "steps_calculated": 79, "highest_rise_Å": 3.75, "gained_by_changes_of_spin_state_eV": 0.04, "drift_of_the_total_energy_%_of_the_kick": 0.7}, {"kick_eV": 11.6, "outcome": "Ti leaves", "after_fs": 166, "steps_calculated": 74, "highest_rise_Å": 4.63, "binding_that_remains_eV": 0.26, "gained_by_changes_of_spin_state_eV": 0.04, "drift_of_the_total_energy_%_of_the_kick": -0.7}, {"kick_eV": 12.24, "outcome": "Ti leaves", "after_fs": 143, "steps_calculated": 67, "highest_rise_Å": 4.93, "kinetic_energy_along_the_normal_eV": 1.0, "binding_that_remains_eV": 0.27, "spare_eV": 0.76, "gained_by_changes_of_spin_state_eV": 0.04, "drift_of_the_total_energy_%_of_the_kick": -0.2}, {"kick_eV": 18.52, "outcome": "Ti leaves", "after_fs": 81, "steps_calculated": 57, "highest_rise_Å": 5.1, "kinetic_energy_along_the_normal_eV": 6.93, "binding_that_remains_eV": 0.39, "spare_eV": 6.58, "gained_by_changes_of_spin_state_eV": 0.38, "drift_of_the_total_energy_%_of_the_kick": -0.2}], "least_energy_of_a_particle_that_could_give_the_kick": {"about": "By the kinematics of one elastic head-on collision, from the r²SCAN threshold. They hold only for one direct hit from behind the atom, as by an electron that has crossed a thin foil, and aren't thresholds for a plasma's ions.", "an_ion_eV": {"He": 39.7, "Ne": 13.5, "Ar": 11.4, "Kr": 12.2, "Xe": 14.4}, "an_electron_keV": 205.0}, "tests_of_the_method": {"The frozen removal energy in r²SCAN on a shifted 4×4 mesh": {"eV": 13.09, "difference_eV": 0.08, "difference_%": 0.6}, "The whole search in r²SCAN with half the time step": {"eV": 11.28, "difference_eV": -0.02, "difference_%": -0.2, "between_eV": [10.98, 11.58], "note": "The kicks that were tried don't resolve this difference."}}, "structure": {"about": "In Å, with atoms counted from 0.", "cell": [[8.449, 0.0, 0.0], [0.0, 8.449, 0.0], [0.0, 0.0, 22.5]], "symbols": ["Ti", "Ti", "Ti", "Ti", "Ti", "Ti", "Ti", "Ti", "N", "N", "N", "N", "N", "N", "N", "N", "Ti", "Ti", "Ti", "Ti", "Ti", "Ti", "Ti", "Ti", "N", "N", "N", "N", "N", "N", "N", "N", "Ti", "Ti", "Ti", "Ti", "N", "N", "Ti", "Ti", "Ti", "Ti", "N", "N", "Ti", "Ti", "Ti", "Ti", "N", "N", "Ti", "Ti", "Ti", "Ti", "O", "N", "O", "O", "O", "O", "O", "N", "O", "O", "O", "O", "O", "O", "O", "O", "O", "O"], "positions": [[2.112, 4.224, 2.0], [4.224, 6.336, 2.0], [2.112, 0.0, 2.0], [4.224, 2.112, 2.0], [6.336, 4.224, 2.0], [0.0, 6.336, 2.0], [6.336, 0.0, 2.0], [0.0, 2.112, 2.0], [4.224, 4.224, 2.0], [6.336, 6.336, 2.0], [4.224, 0.0, 2.0], [6.336, 2.112, 2.0], [0.0, 4.224, 2.0], [2.112, 6.336, 2.0], [0.0, 0.0, 2.0], [2.112, 2.112, 2.0], [4.224, 4.224, 4.112], [6.336, 6.336, 4.112], [4.224, 0.0, 4.112], [6.336, 2.112, 4.112], [0.0, 4.224, 4.112], [2.112, 6.336, 4.112], [0.0, 0.0, 4.112], [2.112, 2.112, 4.112], [6.336, 4.224, 4.112], [0.0, 6.336, 4.112], [6.336, 0.0, 4.112], [0.0, 2.112, 4.112], [2.112, 4.224, 4.112], [4.224, 6.336, 4.112], [2.112, 0.0, 4.112], [4.224, 2.112, 4.112], [6.36, 4.228, 6.264], [0.009, 6.316, 6.325], [6.313, 0.001, 6.3], [-0.002, 2.137, 6.262], [0.001, 4.224, 6.215], [0.0, 0.0, 6.247], [-1.095, 3.091, 9.409], [0.147, 6.318, 10.107], [0.012, 0.011, 8.326], [2.051, 4.108, 10.074], [-2.108, 6.334, 6.202], [2.115, 6.337, 6.2], [10.583, -0.004, 6.259], [4.225, 2.087, 6.258], [10.54, -4.229, 6.3], [4.231, -2.094, 6.325], [4.222, -0.001, 6.214], [4.229, -4.226, 6.246], [4.213, -2.05, 10.11], [3.094, 1.161, 9.374], [4.258, -4.233, 8.325], [6.233, 0.097, 10.077], [2.197, 4.168, 8.267], [6.333, 2.108, 6.181], [1.94, -2.323, 10.478], [2.19, 2.29, 10.47], [5.986, -1.816, 10.547], [4.213, -2.211, 8.29], [-2.222, 4.086, 8.337], [2.107, 2.115, 6.18], [4.199, -0.036, 10.271], [1.986, 0.132, 8.322], [0.017, -2.013, 8.291], [-0.069, 2.046, 8.305], [-0.329, 8.135, 10.336], [3.92, 4.518, 10.329], [4.16, 2.187, 8.291], [0.035, 4.333, 10.296], [-2.037, 0.039, 8.267], [6.446, 1.938, 10.464]], "held_atoms": [0, 1, 2, 3, 4, 5, 6, 7, 8, 9, 10, 11, 12, 13, 14, 15, 16, 17, 18, 19, 20, 21, 22, 23, 24, 25, 26, 27, 28, 29, 30, 31], "kicked_atoms": [39], "direction_of_the_kick": [0, 0, 1], "moves_of_over_0.2_Å_by_the_end_of_the_trial_at_11.6_eV": {"Ti 38": [-0.15, -0.14, 0.1], "Ti 39": [1.42, -0.01, 4.63], "Ti 40": [-0.06, -0.18, 0.39], "Ti 41": [-0.16, 0.09, 0.18], "Ti 46": [-0.02, 0.02, 0.27], "Ti 50": [-0.3, 0.09, 0.31], "Ti 52": [0.13, 0.1, 0.24], "Ti 53": [-0.22, -0.03, 0.18], "O 54": [0.11, -0.13, 0.18], "O 56": [0.22, -0.21, 0.21], "O 57": [0.06, 0.12, 0.2], "O 58": [-0.52, 0.51, 0.81], "O 59": [-0.04, -0.01, 0.23], "O 62": [-0.21, -0.02, -0.25], "O 63": [-0.21, 0.13, 0.09], "O 65": [-0.25, -0.23, 0.03], "O 67": [0.26, 0.08, 0.09], "O 69": [-0.01, -0.38, -0.09], "O 70": [0.0, -0.14, 0.19], "O 71": [-0.38, -0.08, 0.05]}}, "run_times": ["r²SCAN relaxation in VASP (72 atoms): 930 s on 32 vCPUs (AMD EPYC).", "single point in VASP (r²SCAN), 8 runs (71 to 72 atoms): 202 to 1,456 s each on 32 vCPUs (AMD EPYC, Intel Xeon).", "single points of a free atom or molecule in VASP, in several spin states (r²SCAN) (1 atoms): 1,972 s on 16 vCPUs (AMD EPYC).", "a leg of a r²SCAN trajectory in VASP, 23 runs (72 atoms): 3,293 to 9,229 s each on 32 vCPUs (AMD EPYC, Intel Xeon).", "single points in VASP (r²SCAN, r²SCAN+rVV10, PBEsol, RPBE), 2 runs (71 to 72 atoms): 326 to 409 s each on 32 vCPUs (AMD EPYC, Intel Xeon).", "single points of a free atom or molecule in VASP, in several spin states (r²SCAN, r²SCAN+rVV10, PBEsol, RPBE) (1 atoms): 1,097 s on 16 vCPUs (AMD EPYC).", "r²SCAN single point in VASP, with Bader's charges by critic2 (72 atoms): 201 s on 32 vCPUs (Intel Xeon)."]}